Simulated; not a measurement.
{"material": "MoN on Si(001)", "family": "metallic compounds on silicon and germanium", "design": {"semiconductor": "Si", "face": "(001)", "contact": "MoN"}, "name": "MoN on Si(001)", "semiconductor": "Si", "semiconductor_face": "(001)", "contact": "MoN", "contact_structure": "rock salt", "contact_space_group": "Fm-3m", "spin": "none, so any magnetic order is left out", "terminating_element": null, "segregated_element": null, "method": "Periodic cells of alternating semiconductor and contact, each with two interfaces and its own orientation of the contact, which takes the strain. The learned potential PET-MAD chose each cell's endings and arrangement. Our DFT code then relaxed all but the semiconductor's middle in r²SCAN (PAW, 480 eV). A barrier joins r²SCAN's Fermi level to the bulk's HSE06 band edges through the electrostatic potential in that middle, with spin–orbit coupling in the valence edge. It and the interface energy are means of the cell's two interfaces. The interface energy is against the bulk semiconductor and a bulk supercell of the strained contact that is free to distort, at the chemical potentials given, which are in the middle of any range that is left free, and against the pure element for any added atoms. That supercell has the area in which the cell was searched, and is at least 8 Å thick. The interface energy with no reservoir has each cell at the potentials that favour it least, of those that the two crystals allow. A relaxation has settled once its forces are under 0.12 eV/Å and the next step promises under 0.03 eV, or once they are under 0.35 eV/Å and two steps have gained under 0.03 eV.", "check_against_measurements": {"summary": "This method failed its comparison with measurements on such contacts. Against published barriers of 12 compound contacts on Si and Ge, half of them sputtered nitrides and most with one reading, it was 0.30 eV off (root mean square). The difference between two contacts was 0.36 eV off, which is worse than the 0.26 eV of predicting none, and had the right sign in only 7 of 18 pairs that differ by 0.2 eV or more. Three of the nitrides, including the worst miss, had an amorphous layer at the interface, which the calculation lacks, but it fails without them too. SiGe and interface energies are unchecked. So these values are this method's, and aren't known to be a real contact's.", "properties": {}}, "notes": ["every interface is clean and at 0 K; the search lets the outer 3 to 4 Å of each crystal mix, which for a reactive metal can take up most or all of the contact, as that may be only 11 Å thick", "the search is short and can miss the lowest arrangement, and the barriers have no image lowering or band bending", "the k-mesh is shifted to leave out the zone's centre, so states at a band's very edge aren't sampled; a negative barrier means that the Fermi level lies in the band, and its size is rough", "VASP supplied the band edges' small steps from the k-mesh to the true extrema, and the spin–orbit shift"], "caution": "Some of these results are doubtful; see the notes after them.", "electron_barrier_eV": 0.52, "hole_barrier_eV": 0.6, "hse06_band_gap_eV": 1.12, "interface_energy_J_per_m2": -0.02, "interface_energy_with_no_reservoir_J_per_m2": 0.07, "values_are": "means over the cells", "cells_without_a_result": 0, "barrier_standard_error_eV": 0.1, "barrier_standard_error_is": "from the difference between a cell's two interfaces", "chemical_potentials_against_the_elements_eV": {"Si": 0.0, "Mo": -0.08, "N": -0.08}, "cells": [{"contact_face": "(111)", "contact_strains_percent": [5.5, -5.5], "area_angstrom2": 88.8, "formula": "Mo55N67Si108", "electron_barrier_eV": 0.53, "hole_barrier_eV": 0.59, "interface_energy_J_per_m2": 0.08, "rough_electron_barriers_at_the_semiconductors_upper_and_lower_faces_from_the_field_in_its_middle_eV": [0.79, 0.28], "k_mesh": [4, 2, 1], "largest_force_eV_per_angstrom": 0.099, "relaxation_settled": true, "thickest_mixed_layer_angstrom": 2.1, "contact_atoms": 122, "contact_atoms_over_3.6_angstrom_from_the_semiconductors": 72, "structure_from_the_learned_potential": {"lattice_angstrom": [[7.693, 0.0, 0.0], [0.0, 11.539, 0.0], [-2.336, 1.235, 38.184]], "species": ["N", "N", "N", "N", "N", "N", "N", "N", "N", "N", "N", "Mo", "Mo", "Mo", "Mo", "Mo", "Mo", "Mo", "Mo", "Mo", "Mo", "Mo", "N", "N", "N", "N", "N", "N", "N", "N", "N", "N", "N", "Si", "Si", "Si", "Si", "Si", "Si", "Si", "Si", "Si", "Si", "Si", "Si", "Si", "Si", "Si", "Si", "Si", "Si", "Si", "Si", "Si", "Si", "Si", "Si", "Si", "Si", "Si", "Si", "Si", "Si", "Si", "Si", "Si", "Si", "Si", "Si", "Si", "Si", "Si", "Si", "Si", "Si", "Si", "Si", "Si", "Si", "Si", "Si", "Si", "Si", "Si", "Si", "Si", "Si", "Si", "Si", "Si", "Si", "Si", "Si", "Si", "Si", "Si", "Si", "Si", "Si", "Si", "Si", "Si", "Si", "Si", "Si", "Si", "Si", "Si", "Si", "Si", "Si", "Si", "Si", "Si", "Si", "Si", "Si", "Si", "Si", "Si", "Si", "Si", "Si", "Si", "Si", "Si", "Si", "Si", "Si", "N", "Si", "Si", "Si", "Si", "Si", "Si", "Si", "Si", "Si", "Si", "Si", "Si", "N", "N", "N", "N", "N", "N", "N", "N", "N", "N", "N", "Mo", "Mo", "Mo", "Mo", "Mo", "Mo", "Mo", "Mo", "Mo", "Mo", "Mo", "N", "N", "N", "N", "N", "N", "N", "N", "N", "N", "N", "Mo", "Mo", "Mo", "Mo", "Mo", "Mo", "Mo", "Mo", "Mo", "Mo", "Mo", "N", "N", "N", "N", "N", "N", "N", "N", "N", "N", "N", "Mo", "Mo", "Mo", "Mo", "Mo", "Mo", "Mo", "Mo", "Mo", "Mo", "Mo", "N", "N", "N", "N", "N", "N", "N", "N", "N", "N", "N", "Mo", "Mo", "Mo", "Mo", "Mo", "Mo", "Mo", "Mo", "Mo", "Mo", "Mo"], "cartesian_positions_angstrom": [[2.708, 5.786, -15.58], [6.11, 9.68, -15.433], [1.861, 2.514, -15.328], [7.42, 4.364, -15.255], [5.512, 6.92, -15.388], [1.271, 10.949, -15.156], [4.043, 0.229, -15.049], [0.658, 7.61, -15.1], [6.546, 1.414, -14.857], [3.289, 8.786, -14.978], [4.624, 3.543, -15.06], [1.078, 5.635, -14.22], [3.839, 6.8, -14.116], [5.898, 5.176, -14.004], [7.112, 10.998, -14.061], [4.678, 10.013, -13.882], [0.366, 2.521, -13.895], [2.306, 0.741, -13.847], [4.82, 1.736, -13.703], [1.459, 9.19, -13.786], [6.636, 8.299, -13.82], [2.82, 3.416, -13.713], [4.08, 5.132, -13.044], [7.183, 6.433, -13.003], [2.881, 10.58, -12.804], [4.821, 8.187, -12.787], [0.529, 0.776, -12.788], [1.184, 4.069, -12.718], [2.218, 7.362, -12.598], [5.537, 0.029, -12.407], [6.249, 3.734, -12.447], [0.1, 8.841, -11.987], [3.795, 2.674, -11.914], [0.593, 7.175, -11.864], [4.683, 4.154, -11.74], [3.935, 11.18, -11.534], [3.696, 7.679, -11.535], [7.15, 0.313, -11.478], [7.691, 3.938, -11.442], [7.635, 9.787, -10.493], [3.659, 1.705, -10.437], [4.103, 5.779, -10.144], [3.802, 9.457, -10.033], [0.207, 5.802, -10.048], [7.524, 2.072, -10.045], [1.786, 9.618, -8.913], [5.826, 9.568, -8.901], [1.854, 1.882, -8.893], [5.537, 1.996, -8.873], [2.136, 5.698, -8.789], [5.936, 5.871, -8.743], [5.72, 0.011, -7.559], [1.949, 7.69, -7.514], [1.866, 11.514, -7.508], [1.962, 3.781, -7.469], [5.738, 3.883, -7.469], [5.852, 7.758, -7.408], [3.816, -0.017, -6.152], [3.849, 3.847, -6.089], [3.868, 7.716, -6.127], [-0.054, 0.013, -6.146], [0.001, 3.831, -6.136], [0.068, 7.692, -6.09], [3.846, 1.923, -4.76], [3.846, 5.77, -4.76], [3.846, 9.616, -4.76], [0.0, 1.923, -4.76], [0.0, 5.77, -4.76], [0.0, 9.616, -4.76], [5.77, 9.616, -3.4], [5.77, 1.923, -3.4], [5.77, 5.77, -3.4], [1.923, 9.616, -3.4], [1.923, 1.923, -3.4], [1.923, 5.77, -3.4], [5.77, 11.539, -2.04], [5.77, 3.846, -2.04], [5.77, 7.693, -2.04], [1.923, 11.539, -2.04], [1.923, 3.846, -2.04], [1.923, 7.693, -2.04], [0.0, 7.693, -0.68], [0.0, 0.0, -0.68], [0.0, 3.846, -0.68], [3.846, 7.693, -0.68], [3.846, 0.0, -0.68], [3.846, 3.846, -0.68], [0.0, 9.616, 0.68], [0.0, 1.923, 0.68], [0.0, 5.77, 0.68], [3.846, 9.616, 0.68], [3.846, 1.923, 0.68], [3.846, 5.77, 0.68], [1.923, 5.77, 2.04], [1.923, 9.616, 2.04], [1.923, 1.923, 2.04], [5.77, 5.77, 2.04], [5.77, 9.616, 2.04], [5.77, 1.923, 2.04], [1.923, 7.693, 3.4], [1.923, 11.539, 3.4], [1.923, 3.846, 3.4], [5.77, 7.693, 3.4], [5.77, 11.539, 3.4], [5.77, 3.846, 3.4], [3.846, 3.846, 4.76], [3.846, 7.693, 4.76], [3.846, 0.0, 4.76], [0.0, 3.846, 4.76], [0.0, 7.693, 4.76], [0.0, 0.0, 4.76], [3.814, 5.751, 6.137], [3.895, 9.6, 6.103], [3.846, 1.941, 6.168], [7.596, 5.77, 6.086], [7.769, 9.643, 6.099], [7.698, 1.909, 6.162], [5.842, 9.7, 7.41], [1.81, 5.676, 7.4], [1.997, 9.542, 7.477], [5.726, 5.81, 7.529], [5.779, 1.95, 7.559], [1.92, 1.897, 7.57], [1.721, 7.544, 8.742], [5.799, 7.847, 8.799], [2.127, 11.434, 8.864], [5.798, 3.891, 8.933], [5.783, -0.001, 8.911], [1.734, 3.885, 8.909], [4.693, 8.353, 9.922], [0.129, 11.278, 10.01], [3.749, 4.044, 10.015], [7.582, 7.532, 10.195], [3.257, 7.71, 10.415], [7.602, 3.7, 10.532], [3.95, 0.149, 10.463], [7.627, 9.478, 11.511], [0.383, 1.557, 11.361], [3.605, 2.273, 11.448], [3.754, 5.731, 11.639], [6.909, 6.232, 12.08], [2.786, 9.333, 11.96], [7.457, 4.528, 12.134], [3.706, 10.816, 11.988], [1.984, 1.924, 12.284], [1.265, 9.815, 12.676], [5.245, 5.957, 12.646], [6.374, 9.491, 12.714], [7.04, 1.111, 12.709], [4.644, 2.923, 12.726], [2.711, 5.218, 12.955], [0.21, 7.025, 13.309], [3.554, 8.393, 13.228], [4.766, 10.155, 13.774], [5.964, 4.186, 13.83], [2.695, 0.424, 13.707], [0.899, 5.142, 13.998], [5.359, 1.323, 13.842], [2.937, 3.33, 13.923], [7.3, 10.923, 13.98], [0.401, 2.532, 13.856], [6.725, 8.3, 14.375], [1.808, 8.433, 14.333], [3.776, 6.612, 14.256], [0.957, 0.8, 14.972], [4.147, 4.51, 15.327], [3.578, 1.611, 15.198], [6.369, 2.548, 15.224], [2.94, 10.229, 14.993], [6.92, 5.309, 15.486], [5.275, 7.507, 15.35], [0.263, 9.416, 15.373], [1.951, 6.4, 15.428], [5.663, 11.251, 15.248], [1.407, 3.586, 15.409], [2.436, 0.236, 16.421], [7.11, 10.69, 16.725], [3.824, 8.757, 16.215], [3.025, 3.132, 16.688], [0.323, 2.128, 16.596], [5.1, 1.161, 16.598], [3.53, 5.994, 16.786], [0.846, 5.057, 16.806], [5.751, 4.046, 16.66], [1.262, 7.918, 16.865], [6.342, 6.716, 16.95], [2.809, 10.071, 17.616], [7.626, 9.042, 17.929], [4.692, 7.492, 17.901], [3.429, 1.419, 17.948], [0.695, 0.335, 17.741], [5.516, 11.139, 17.98], [4.137, 4.331, 18.094], [1.358, 3.39, 18.003], [6.25, 2.372, 17.831], [1.977, 6.411, 18.154], [6.917, 5.11, 18.147], [1.548, 1.652, 19.181], [6.716, 0.787, 19.211], [3.847, 10.892, 19.171], [2.523, 4.944, 19.598], [7.288, 3.376, 19.368], [4.752, 2.587, 19.394], [3.196, 8.247, 19.081], [0.295, 6.583, 19.432], [5.443, 5.997, 19.42], [1.324, 10.068, 19.128], [5.806, 9.117, 18.893], [2.246, 0.065, 20.461], [7.1, 10.466, 20.232], [4.368, 9.373, 20.535], [2.837, 2.959, 20.342], [0.14, 1.879, 20.804], [5.049, 0.749, 20.558], [3.618, 6.572, 20.311], [0.694, 4.783, 20.517], [5.581, 4.183, 20.512], [1.421, 8.282, 20.234], [6.41, 7.667, 20.29], [1.477, 3.187, 21.97], [5.97, 2.326, 21.804], [3.446, 1.371, 21.797], [2.274, 6.455, 21.897], [6.903, 5.533, 21.775], [3.942, 4.088, 21.871], [2.479, 9.732, 21.555], [7.669, 8.881, 21.651], [4.932, 7.442, 21.817], [0.517, -0.053, 21.763], [5.705, 10.589, 21.85]]}, "structure_relaxed_in_r2scan": {"lattice_angstrom": [[7.693, 0.0, 0.0], [0.0, 11.539, 0.0], [-2.152, 1.627, 38.319]], "species": ["N", "N", "N", "N", "N", "N", "N", "N", "N", "N", "N", "Mo", "Mo", "Mo", "Mo", "Mo", "Mo", "Mo", "Mo", "Mo", "Mo", "Mo", "N", "N", "N", "N", "N", "N", "N", "N", "N", "N", "N", "Si", "Si", "Si", "Si", "Si", "Si", "Si", "Si", "Si", "Si", "Si", "Si", "Si", "Si", "Si", "Si", "Si", "Si", "Si", "Si", "Si", "Si", "Si", "Si", "Si", "Si", "Si", "Si", "Si", "Si", "Si", "Si", "Si", "Si", "Si", "Si", "Si", "Si", "Si", "Si", "Si", "Si", "Si", "Si", "Si", "Si", "Si", "Si", "Si", "Si", "Si", "Si", "Si", "Si", "Si", "Si", "Si", "Si", "Si", "Si", "Si", "Si", "Si", "Si", "Si", "Si", "Si", "Si", "Si", "Si", "Si", "Si", "Si", "Si", "Si", "Si", "Si", "Si", "Si", "Si", "Si", "Si", "Si", "Si", "Si", "Si", "Si", "Si", "Si", "Si", "Si", "Si", "Si", "Si", "Si", "Si", "N", "Si", "Si", "Si", "Si", "Si", "Si", "Si", "Si", "Si", "Si", "Si", "Si", "N", "N", "N", "N", "N", "N", "N", "N", "N", "N", "N", "Mo", "Mo", "Mo", "Mo", "Mo", "Mo", "Mo", "Mo", "Mo", "Mo", "Mo", "N", "N", "N", "N", "N", "N", "N", "N", "N", "N", "N", "Mo", "Mo", "Mo", "Mo", "Mo", "Mo", "Mo", "Mo", "Mo", "Mo", "Mo", "N", "N", "N", "N", "N", "N", "N", "N", "N", "N", "N", "Mo", "Mo", "Mo", "Mo", "Mo", "Mo", "Mo", "Mo", "Mo", "Mo", "Mo", "N", "N", "N", "N", "N", "N", "N", "N", "N", "N", "N", "Mo", "Mo", "Mo", "Mo", "Mo", "Mo", "Mo", "Mo", "Mo", "Mo", "Mo"], "cartesian_positions_angstrom": [[2.628, 5.751, -15.533], [6.015, 9.547, -15.469], [1.765, 2.352, -15.361], [7.347, 4.347, -15.192], [5.222, 6.344, -15.697], [1.273, 10.839, -15.217], [3.996, 0.149, -15.032], [0.689, 7.642, -15.005], [6.612, 1.553, -15.143], [3.264, 8.842, -15.081], [4.427, 3.398, -15.21], [1.104, 5.551, -14.177], [3.943, 7.023, -14.204], [6.044, 5.365, -13.958], [7.036, 11.02, -14.237], [4.627, 9.814, -13.877], [0.387, 2.539, -13.851], [2.225, 0.656, -13.906], [4.808, 1.686, -13.877], [1.408, 9.216, -13.78], [6.586, 8.158, -13.776], [2.759, 3.378, -13.822], [4.16, 5.2, -13.204], [7.279, 6.396, -12.876], [2.861, 10.544, -12.774], [4.855, 8.119, -12.646], [0.431, 0.741, -12.861], [1.196, 4.038, -12.674], [2.243, 7.398, -12.523], [5.529, -0.012, -12.487], [6.269, 3.843, -12.416], [0.093, 8.829, -11.989], [3.827, 2.673, -12.071], [0.657, 7.206, -11.778], [4.646, 4.199, -11.872], [3.944, 11.167, -11.57], [3.68, 7.654, -11.457], [7.088, 0.305, -11.544], [7.692, 3.973, -11.406], [7.596, 9.803, -10.52], [3.66, 1.73, -10.555], [4.062, 5.717, -10.16], [3.799, 9.477, -10.01], [0.221, 5.817, -9.98], [7.512, 2.06, -10.089], [1.76, 9.635, -8.922], [5.83, 9.557, -8.884], [1.87, 1.884, -8.952], [5.514, 1.999, -8.921], [2.149, 5.681, -8.734], [5.901, 5.853, -8.745], [5.719, 0.021, -7.577], [1.949, 7.707, -7.512], [1.874, 11.53, -7.523], [1.956, 3.749, -7.462], [5.736, 3.86, -7.479], [5.837, 7.746, -7.404], [3.821, -0.017, -6.158], [3.852, 3.843, -6.089], [3.861, 7.718, -6.122], [-0.051, 0.023, -6.158], [-0.004, 3.824, -6.136], [0.063, 7.685, -6.093], [3.846, 1.923, -4.76], [3.846, 5.77, -4.76], [3.846, 9.616, -4.76], [0.0, 1.923, -4.76], [0.0, 5.77, -4.76], [0.0, 9.616, -4.76], [5.77, 9.616, -3.4], [5.77, 1.923, -3.4], [5.77, 5.77, -3.4], [1.923, 9.616, -3.4], [1.923, 1.923, -3.4], [1.923, 5.77, -3.4], [5.77, 11.539, -2.04], [5.77, 3.846, -2.04], [5.77, 7.693, -2.04], [1.923, 11.539, -2.04], [1.923, 3.846, -2.04], [1.923, 7.693, -2.04], [0.0, 7.693, -0.68], [0.0, 0.0, -0.68], [0.0, 3.846, -0.68], [3.846, 7.693, -0.68], [3.846, 0.0, -0.68], [3.846, 3.846, -0.68], [0.0, 9.616, 0.68], [0.0, 1.923, 0.68], [0.0, 5.77, 0.68], [3.846, 9.616, 0.68], [3.846, 1.923, 0.68], [3.846, 5.77, 0.68], [1.923, 5.77, 2.04], [1.923, 9.616, 2.04], [1.923, 1.923, 2.04], [5.77, 5.77, 2.04], [5.77, 9.616, 2.04], [5.77, 1.923, 2.04], [1.923, 7.693, 3.4], [1.923, 11.539, 3.4], [1.923, 3.846, 3.4], [5.77, 7.693, 3.4], [5.77, 11.539, 3.4], [5.77, 3.846, 3.4], [3.846, 3.846, 4.76], [3.846, 7.693, 4.76], [3.846, 0.0, 4.76], [0.0, 3.846, 4.76], [0.0, 7.693, 4.76], [0.0, 0.0, 4.76], [3.826, 5.749, 6.132], [3.895, 9.595, 6.103], [3.848, 1.944, 6.169], [7.593, 5.775, 6.083], [7.77, 9.645, 6.1], [7.7, 1.906, 6.163], [5.844, 9.698, 7.41], [1.818, 5.697, 7.378], [1.994, 9.532, 7.48], [5.73, 5.834, 7.535], [5.78, 1.945, 7.562], [1.922, 1.894, 7.572], [1.738, 7.536, 8.758], [5.79, 7.86, 8.81], [2.138, 11.423, 8.861], [5.819, 3.9, 8.918], [5.779, -0.006, 8.919], [1.737, 3.909, 8.874], [4.695, 8.422, 9.929], [0.143, 11.283, 10.017], [3.755, 4.077, 9.985], [7.569, 7.504, 10.181], [3.269, 7.746, 10.42], [7.627, 3.707, 10.519], [3.943, 0.156, 10.485], [7.601, 9.458, 11.491], [0.45, 1.586, 11.343], [3.6, 2.307, 11.407], [3.744, 5.739, 11.637], [6.897, 6.21, 12.075], [2.758, 9.356, 11.977], [7.461, 4.507, 12.15], [3.638, 10.86, 12.031], [2.007, 1.98, 12.284], [1.217, 9.788, 12.663], [5.232, 5.952, 12.639], [6.316, 9.527, 12.668], [7.091, 1.179, 12.665], [4.638, 2.912, 12.684], [2.702, 5.229, 12.956], [0.156, 7.027, 13.298], [3.512, 8.42, 13.265], [4.763, 10.239, 13.796], [5.931, 4.171, 13.826], [2.693, 0.49, 13.776], [0.921, 5.143, 13.989], [5.492, 1.473, 13.883], [2.988, 3.316, 13.955], [7.27, 10.946, 13.924], [0.361, 2.532, 13.91], [6.738, 8.353, 14.364], [1.769, 8.469, 14.367], [3.715, 6.627, 14.277], [0.892, 0.806, 15.165], [4.125, 4.529, 15.406], [3.612, 1.631, 15.279], [6.423, 2.629, 15.314], [2.927, 10.274, 15.005], [6.932, 5.369, 15.506], [5.268, 7.53, 15.292], [0.272, 9.535, 15.337], [1.925, 6.432, 15.441], [5.654, 11.369, 15.247], [1.436, 3.658, 15.442], [2.469, 0.282, 16.508], [7.292, 10.944, 16.641], [3.878, 8.836, 16.139], [3.058, 3.186, 16.731], [0.362, 2.257, 16.659], [5.156, 1.244, 16.649], [3.533, 6.05, 16.794], [0.868, 5.156, 16.791], [5.765, 4.137, 16.696], [1.067, 8.044, 16.882], [6.351, 6.838, 16.878], [2.997, 10.054, 17.73], [7.662, 9.314, 17.933], [4.632, 7.634, 17.857], [3.521, 1.507, 18.036], [0.833, 0.507, 17.873], [5.673, 11.248, 17.995], [4.164, 4.393, 18.122], [1.41, 3.551, 18.093], [6.328, 2.525, 17.91], [1.933, 6.562, 18.094], [6.908, 5.283, 18.174], [1.579, 1.811, 19.304], [6.771, 0.958, 19.286], [3.978, 11.01, 19.232], [2.539, 5.05, 19.526], [7.332, 3.548, 19.438], [4.848, 2.758, 19.458], [3.301, 8.491, 19.178], [0.355, 6.745, 19.495], [5.529, 6.295, 19.363], [1.409, 10.229, 19.182], [5.903, 9.207, 19.024], [2.4, 0.188, 20.564], [7.167, 10.638, 20.301], [4.428, 9.479, 20.652], [2.983, 3.18, 20.499], [0.208, 2.097, 20.858], [5.084, 0.958, 20.591], [3.724, 6.491, 20.438], [0.727, 4.996, 20.57], [5.722, 4.304, 20.658], [1.472, 8.423, 20.285], [6.49, 7.771, 20.519], [1.558, 3.427, 22.037], [5.943, 2.432, 21.866], [3.481, 1.602, 21.921], [2.022, 6.542, 21.622], [6.88, 5.842, 21.809], [3.861, 4.714, 21.743], [2.559, 9.86, 21.667], [7.7, 9.086, 21.747], [5.059, 7.937, 22.148], [0.542, 0.135, 21.741], [5.788, 10.814, 21.911]]}}, {"contact_face": "(111)", "contact_strains_percent": [2.7, -1.2], "area_angstrom2": 74.0, "formula": "Mo46N54Si79", "electron_barrier_eV": 0.48, "hole_barrier_eV": 0.64, "interface_energy_J_per_m2": 0.23, "rough_electron_barriers_at_the_semiconductors_upper_and_lower_faces_from_the_field_in_its_middle_eV": [0.54, 0.42], "depth_of_the_deepest_atom_whose_bonding_differs_from_the_bulks_angstrom": 3.9, "k_mesh": [6, 2, 1], "largest_force_eV_per_angstrom": 0.138, "relaxation_settled": false, "thickest_mixed_layer_angstrom": 0.9, "contact_atoms": 100, "contact_atoms_over_3.6_angstrom_from_the_semiconductors": 61, "structure_from_the_learned_potential": {"lattice_angstrom": [[3.846, 3.846, 0.0], [-11.539, 7.693, 0.0], [-7.687, 1.823, 35.131]], "species": ["N", "N", "N", "N", "N", "N", "N", "N", "N", "Mo", "Mo", "Mo", "Mo", "Mo", "Mo", "Mo", "Mo", "Mo", "N", "N", "N", "N", "N", "N", "N", "N", "N", "Si", "Si", "Si", "Si", "Si", "Si", "Mo", "Si", "Si", "Si", "Si", "Si", "Si", "Si", "Si", "Si", "Si", "Si", "Si", "Si", "Si", "Si", "Si", "Si", "Si", "Si", "Si", "Si", "Si", "Si", "Si", "Si", "Si", "Si", "Si", "Si", "Si", "Si", "Si", "Si", "Si", "Si", "Si", "Si", "Si", "Si", "Si", "Si", "Si", "Si", "Si", "Si", "Si", "Si", "Si", "Si", "Si", "Si", "Si", "Si", "Si", "Si", "Si", "Si", "Si", "Si", "Si", "Si", "Si", "Si", "Si", "Si", "Si", "Si", "Si", "Si", "Si", "Si", "Si", "Si", "N", "N", "N", "N", "N", "N", "N", "N", "N", "Mo", "Mo", "Mo", "Mo", "Mo", "Mo", "Mo", "Mo", "Mo", "N", "N", "N", "N", "N", "N", "N", "N", "N", "Mo", "Mo", "Mo", "Mo", "Mo", "Mo", "Mo", "Mo", "Mo", "N", "N", "N", "N", "N", "N", "N", "N", "N", "Mo", "Mo", "Mo", "Mo", "Mo", "Mo", "Mo", "Mo", "Mo", "N", "N", "N", "N", "N", "N", "N", "N", "N", "Mo", "Mo", "Mo", "Mo", "Mo", "Mo", "Mo", "Mo", "Mo"], "cartesian_positions_angstrom": [[-2.313, 5.455, -14.576], [2.884, 4.09, -14.668], [-6.544, 9.759, -14.717], [-4.427, 7.552, -14.662], [-7.356, 6.737, -14.503], [-3.148, 2.457, -14.458], [-9.546, 8.887, -14.468], [-0.124, 3.353, -14.418], [-5.247, 4.559, -14.432], [-7.726, 8.665, -13.305], [-1.33, 1.782, -13.163], [-5.532, 6.394, -13.198], [-4.98, 9.147, -13.248], [-3.495, 4.375, -13.085], [1.818, 2.94, -13.158], [-2.807, 7.065, -13.165], [-10.892, 7.543, -13.18], [-0.833, 5.067, -13.057], [-8.998, 7.181, -12.254], [-1.819, 3.546, -12.15], [1.1, 4.591, -12.118], [-1.006, 6.914, -12.076], [-7.089, 5.016, -12.111], [-6.32, 7.857, -12.029], [0.397, 1.624, -12.016], [-4.01, 6.01, -11.825], [-8.099, 10.186, -11.85], [-7.771, 7.397, -10.998], [0.595, 4.531, -10.457], [-4.274, 2.941, -10.433], [-7.522, 5.082, -10.342], [0.162, 2.072, -10.317], [-7.815, 9.587, -10.203], [-1.837, 3.858, -10.142], [-3.986, 6.413, -10.128], [-5.734, 9.602, -9.044], [-1.711, 1.598, -9.014], [-2.04, 6.032, -8.915], [-5.817, 5.755, -8.838], [1.916, 1.957, -8.782], [-1.916, 3.842, -7.614], [-5.845, 7.74, -7.545], [-9.59, 7.638, -7.56], [1.958, 3.821, -7.364], [-5.761, 3.912, -7.366], [-7.623, 11.524, -6.108], [-3.908, 7.704, -6.127], [-7.716, 7.696, -6.131], [-0.044, 3.859, -6.135], [-3.78, 3.837, -6.128], [0.0, 1.923, -4.76], [-7.693, 5.77, -4.76], [-7.693, 9.616, -4.76], [0.0, 5.77, -4.76], [-3.846, 5.77, -4.76], [-5.77, 9.616, -3.4], [-1.923, 5.77, -3.4], [-5.77, 5.77, -3.4], [1.923, 1.923, -3.4], [-1.923, 1.923, -3.4], [-9.616, 7.693, -2.04], [-1.923, 7.693, -2.04], [-5.77, 7.693, -2.04], [1.923, 3.846, -2.04], [-1.923, 3.846, -2.04], [-3.846, 7.693, -0.68], [0.0, 3.846, -0.68], [-3.846, 3.846, -0.68], [-7.693, 7.693, -0.68], [3.846, 3.846, -0.68], [-7.693, 5.77, 0.68], [0.0, 5.77, 0.68], [-3.846, 5.77, 0.68], [-7.693, 9.616, 0.68], [0.0, 1.923, 0.68], [-1.923, 5.77, 2.04], [-9.616, 9.616, 2.04], [-1.923, 1.923, 2.04], [-5.77, 5.77, 2.04], [-5.77, 9.616, 2.04], [-1.923, 7.693, 3.4], [1.923, 3.846, 3.4], [-1.923, 3.846, 3.4], [-5.77, 7.693, 3.4], [-9.616, 7.693, 3.4], [0.0, 3.846, 4.76], [-7.693, 7.693, 4.76], [3.846, 3.846, 4.76], [-3.846, 3.846, 4.76], [-3.846, 7.693, 4.76], [0.097, 5.744, 6.129], [-7.758, 9.601, 6.059], [0.004, 1.942, 6.171], [-3.884, 5.797, 6.13], [-7.695, 5.764, 6.154], [-1.884, 5.764, 7.367], [-5.875, 9.713, 7.389], [-9.591, 9.531, 7.537], [-5.785, 5.803, 7.582], [-1.866, 1.815, 7.622], [-6.023, 7.886, 8.752], [-1.714, 3.905, 8.744], [-10.191, 7.642, 8.862], [-1.846, 7.587, 8.814], [2.728, 3.571, 8.936], [0.438, 3.799, 9.623], [-3.924, 7.924, 9.61], [-6.707, 8.236, 10.369], [-2.324, 4.16, 10.38], [-9.771, 7.502, 10.565], [-1.413, 7.316, 10.513], [-0.018, 2.346, 10.67], [-4.345, 6.469, 10.628], [2.756, 3.025, 10.698], [-7.527, 5.35, 10.802], [0.659, 5.048, 10.833], [-7.989, 7.341, 11.638], [-3.585, 3.183, 11.658], [-7.184, 9.83, 11.672], [-2.79, 5.683, 11.733], [-5.529, 5.192, 11.74], [-1.245, 1.053, 11.777], [1.537, 1.594, 11.858], [-5.1, 7.953, 11.948], [-0.822, 3.804, 11.941], [-11.398, 7.749, 13.041], [-3.18, 7.546, 12.985], [1.015, 3.435, 13.048], [-5.471, 9.794, 12.915], [-1.05, 5.727, 12.867], [-6.489, 6.575, 13.076], [-8.331, 8.678, 13.203], [-2.11, 2.472, 13.119], [-4.041, 4.623, 13.167], [-4.623, 6.52, 14.158], [-1.432, 7.041, 14.417], [-6.5, 8.485, 14.301], [-7.68, 5.316, 14.275], [2.528, 2.708, 14.355], [-9.667, 7.331, 14.432], [0.398, 5.145, 14.344], [-0.228, 1.951, 13.946], [-2.192, 4.385, 14.312], [-2.947, 5.986, 15.436], [-3.468, 3.124, 15.558], [-5.336, 7.594, 15.819], [-5.758, 5.014, 15.428], [-7.263, 10.104, 15.586], [-7.868, 7.019, 15.585], [2.268, 4.666, 15.373], [1.141, 1.339, 15.485], [-0.594, 3.589, 15.439], [-6.359, 6.278, 17.022], [-3.402, 7.705, 16.562], [-8.586, 8.741, 16.545], [-5.435, 9.59, 16.508], [1.142, 3.159, 16.559], [-0.287, 0.242, 16.931], [-1.122, 5.427, 16.467], [-2.15, 2.265, 17.054], [-4.295, 4.418, 17.099], [-4.412, 6.397, 17.829], [-1.79, 6.942, 17.924], [-6.965, 8.146, 18.048], [-7.938, 5.212, 18.117], [2.62, 2.539, 18.045], [-9.841, 7.38, 17.92], [0.39, 4.759, 17.916], [-0.138, 2.124, 17.795], [-2.287, 4.255, 17.706], [-8.25, 6.9, 19.376], [-5.263, 7.741, 19.356], [1.211, 1.314, 19.26], [-7.365, 9.768, 19.369], [-0.905, 3.523, 19.218], [1.932, 4.104, 19.27], [-3.012, 5.639, 19.208], [-4.08, 2.465, 19.219], [-6.294, 4.622, 19.305]]}, "structure_relaxed_in_r2scan": {"lattice_angstrom": [[3.846, 3.846, 0.0], [-11.539, 7.693, 0.0], [-7.574, 1.923, 35.196]], "species": ["N", "N", "N", "N", "N", "N", "N", "N", "N", "Mo", "Mo", "Mo", "Mo", "Mo", "Mo", "Mo", "Mo", "Mo", "N", "N", "N", "N", "N", "N", "N", "N", "N", "Si", "Si", "Si", "Si", "Si", "Si", "Mo", "Si", "Si", "Si", "Si", "Si", "Si", "Si", "Si", "Si", "Si", "Si", "Si", "Si", "Si", "Si", "Si", "Si", "Si", "Si", "Si", "Si", "Si", "Si", "Si", "Si", "Si", "Si", "Si", "Si", "Si", "Si", "Si", "Si", "Si", "Si", "Si", "Si", "Si", "Si", "Si", "Si", "Si", "Si", "Si", "Si", "Si", "Si", "Si", "Si", "Si", "Si", "Si", "Si", "Si", "Si", "Si", "Si", "Si", "Si", "Si", "Si", "Si", "Si", "Si", "Si", "Si", "Si", "Si", "Si", "Si", "Si", "Si", "Si", "N", "N", "N", "N", "N", "N", "N", "N", "N", "Mo", "Mo", "Mo", "Mo", "Mo", "Mo", "Mo", "Mo", "Mo", "N", "N", "N", "N", "N", "N", "N", "N", "N", "Mo", "Mo", "Mo", "Mo", "Mo", "Mo", "Mo", "Mo", "Mo", "N", "N", "N", "N", "N", "N", "N", "N", "N", "Mo", "Mo", "Mo", "Mo", "Mo", "Mo", "Mo", "Mo", "Mo", "N", "N", "N", "N", "N", "N", "N", "N", "N", "Mo", "Mo", "Mo", "Mo", "Mo", "Mo", "Mo", "Mo", "Mo"], "cartesian_positions_angstrom": [[-2.402, 5.475, -14.585], [2.904, 4.171, -14.664], [-6.577, 9.77, -14.74], [-4.444, 7.576, -14.603], [-7.335, 6.775, -14.56], [-3.129, 2.49, -14.591], [-9.516, 8.977, -14.551], [-0.079, 3.401, -14.48], [-5.26, 4.524, -14.51], [-7.752, 8.73, -13.302], [-1.309, 1.83, -13.189], [-5.556, 6.378, -13.216], [-5.084, 9.172, -13.215], [-3.579, 4.41, -13.144], [1.861, 2.995, -13.182], [-2.84, 7.026, -13.123], [-10.942, 7.644, -13.131], [-0.914, 5.059, -13.096], [-8.998, 7.194, -12.262], [-1.92, 3.67, -12.139], [1.13, 4.64, -12.156], [-1.008, 6.863, -12.06], [-7.151, 5.018, -12.107], [-6.29, 7.876, -12.04], [0.416, 1.695, -12.02], [-4.026, 5.957, -11.817], [-8.113, 10.286, -11.83], [-7.729, 7.417, -11.031], [0.649, 4.534, -10.486], [-4.266, 2.885, -10.408], [-7.564, 5.128, -10.323], [0.213, 2.12, -10.322], [-7.806, 9.59, -10.215], [-1.764, 3.84, -10.089], [-4.036, 6.468, -10.138], [-5.738, 9.596, -9.025], [-1.619, 1.571, -9.038], [-2.086, 6.027, -8.935], [-5.838, 5.741, -8.834], [1.949, 1.972, -8.76], [-1.913, 3.836, -7.614], [-5.86, 7.724, -7.538], [-9.59, 7.641, -7.558], [1.951, 3.847, -7.35], [-5.764, 3.892, -7.37], [-7.625, 11.526, -6.106], [-3.912, 7.706, -6.131], [-7.72, 7.696, -6.124], [-0.05, 3.855, -6.13], [-3.784, 3.834, -6.133], [0.0, 1.923, -4.76], [-7.693, 5.77, -4.76], [-7.693, 9.616, -4.76], [0.0, 5.77, -4.76], [-3.846, 5.77, -4.76], [-5.77, 9.616, -3.4], [-1.923, 5.77, -3.4], [-5.77, 5.77, -3.4], [1.923, 1.923, -3.4], [-1.923, 1.923, -3.4], [-9.616, 7.693, -2.04], [-1.923, 7.693, -2.04], [-5.77, 7.693, -2.04], [1.923, 3.846, -2.04], [-1.923, 3.846, -2.04], [-3.846, 7.693, -0.68], [0.0, 3.846, -0.68], [-3.846, 3.846, -0.68], [-7.693, 7.693, -0.68], [3.846, 3.846, -0.68], [-7.693, 5.77, 0.68], [0.0, 5.77, 0.68], [-3.846, 5.77, 0.68], [-7.693, 9.616, 0.68], [0.0, 1.923, 0.68], [-1.923, 5.77, 2.04], [-9.616, 9.616, 2.04], [-1.923, 1.923, 2.04], [-5.77, 5.77, 2.04], [-5.77, 9.616, 2.04], [-1.923, 7.693, 3.4], [1.923, 3.846, 3.4], [-1.923, 3.846, 3.4], [-5.77, 7.693, 3.4], [-9.616, 7.693, 3.4], [0.0, 3.846, 4.76], [-7.693, 7.693, 4.76], [3.846, 3.846, 4.76], [-3.846, 3.846, 4.76], [-3.846, 7.693, 4.76], [0.083, 5.738, 6.129], [-7.745, 9.597, 6.056], [0.002, 1.95, 6.148], [-3.885, 5.805, 6.13], [-7.7, 5.762, 6.158], [-1.895, 5.732, 7.378], [-5.878, 9.729, 7.413], [-9.589, 9.55, 7.506], [-5.789, 5.842, 7.576], [-1.865, 1.828, 7.594], [-6.02, 7.911, 8.803], [-1.697, 3.879, 8.78], [-10.216, 7.687, 8.842], [-1.859, 7.609, 8.734], [2.691, 3.613, 8.89], [0.446, 3.763, 9.672], [-3.91, 7.946, 9.595], [-6.717, 8.269, 10.413], [-2.306, 4.062, 10.428], [-9.732, 7.615, 10.536], [-1.335, 7.394, 10.398], [0.008, 2.293, 10.688], [-4.261, 6.478, 10.584], [2.781, 3.043, 10.698], [-7.484, 5.377, 10.777], [0.66, 5.029, 10.889], [-8.013, 7.388, 11.661], [-3.709, 3.219, 11.637], [-7.222, 9.862, 11.665], [-2.781, 5.594, 11.718], [-5.462, 5.212, 11.658], [-1.267, 1.1, 11.798], [1.642, 1.607, 11.826], [-4.958, 7.946, 11.977], [-0.748, 3.763, 11.989], [-11.388, 7.797, 13.098], [-3.121, 7.536, 13.016], [1.077, 3.44, 13.159], [-5.429, 9.84, 12.89], [-1.099, 5.74, 12.942], [-6.379, 6.558, 13.006], [-8.3, 8.804, 13.22], [-2.087, 2.545, 13.175], [-4.03, 4.66, 13.174], [-4.636, 6.622, 14.165], [-1.438, 7.056, 14.454], [-6.427, 8.617, 14.322], [-7.696, 5.28, 14.155], [2.623, 2.832, 14.575], [-9.638, 7.395, 14.461], [0.397, 5.19, 14.385], [-0.223, 1.987, 13.907], [-2.186, 4.481, 14.387], [-2.948, 6.025, 15.594], [-3.486, 3.114, 15.623], [-4.958, 7.972, 15.704], [-5.759, 5.157, 15.39], [-7.201, 10.188, 15.712], [-7.728, 7.097, 15.428], [2.288, 4.754, 15.406], [1.214, 1.465, 15.477], [-0.64, 3.639, 15.504], [-6.2, 6.518, 16.959], [-3.122, 7.859, 16.824], [-8.559, 8.687, 16.536], [-5.383, 9.937, 16.66], [1.153, 3.292, 16.604], [-0.3, 0.427, 16.984], [-1.079, 5.49, 16.502], [-2.112, 2.403, 17.104], [-4.366, 4.689, 16.969], [-4.298, 6.588, 17.925], [-1.536, 7.03, 18.021], [-6.578, 8.516, 17.902], [-7.717, 5.603, 18.12], [2.703, 2.694, 18.011], [-9.757, 7.694, 17.978], [0.467, 4.874, 17.951], [-0.094, 2.263, 17.895], [-2.254, 4.368, 17.825], [-8.247, 7.099, 19.502], [-5.066, 7.978, 19.389], [1.269, 1.496, 19.38], [-7.269, 9.857, 19.335], [-0.85, 3.692, 19.337], [2.047, 4.199, 19.317], [-2.874, 5.818, 19.316], [-3.86, 2.552, 19.306], [-6.149, 4.751, 19.215]]}}, {"contact_face": "(111)", "contact_strains_percent": [6.8, 2.7], "area_angstrom2": 44.4, "formula": "Mo25N32Si56", "electron_barrier_eV": 0.55, "hole_barrier_eV": 0.57, "interface_energy_J_per_m2": -0.38, "rough_electron_barriers_at_the_semiconductors_upper_and_lower_faces_from_the_field_in_its_middle_eV": [0.4, 0.69], "k_mesh": [6, 4, 1], "largest_force_eV_per_angstrom": 0.158, "relaxation_settled": true, "thickest_mixed_layer_angstrom": 1.7, "contact_atoms": 57, "contact_atoms_over_3.6_angstrom_from_the_semiconductors": 33, "structure_from_the_learned_potential": {"lattice_angstrom": [[3.846, 3.846, 0.0], [-7.693, 3.846, 0.0], [1.677, -2.056, 38.465]], "species": ["Mo", "Mo", "Mo", "Mo", "Mo", "N", "N", "N", "N", "N", "Mo", "Mo", "Mo", "Mo", "Mo", "N", "N", "N", "N", "N", "Si", "Si", "Si", "Si", "N", "Si", "Si", "Si", "Si", "Si", "Si", "Si", "Si", "Si", "Si", "Si", "Si", "Si", "Si", "Si", "Si", "Si", "Si", "Si", "Si", "Si", "Si", "Si", "Si", "Si", "Si", "Si", "Si", "Si", "Si", "Si", "Si", "Si", "Si", "Si", "Si", "Si", "Si", "Si", "Si", "Si", "Si", "Si", "Si", "Si", "Si", "Si", "Si", "N", "Si", "Si", "Si", "Si", "N", "N", "N", "N", "N", "Mo", "Mo", "Mo", "Mo", "Mo", "N", "N", "N", "N", "N", "Mo", "Mo", "Mo", "Mo", "Mo", "N", "N", "N", "N", "N", "Mo", "Mo", "Mo", "Mo", "Mo", "N", "N", "N", "N", "N"], "cartesian_positions_angstrom": [[1.091, 4.927, -18.354], [-4.276, 6.41, -18.533], [0.296, 1.811, -17.933], [-2.002, 4.192, -17.746], [-4.994, 3.318, -17.73], [-5.494, 5.188, -17.074], [-0.133, 3.732, -17.041], [2.772, 4.33, -17.034], [-3.177, 2.637, -16.914], [-2.73, 6.034, -16.98], [1.485, 2.968, -15.968], [-6.951, 4.094, -15.8], [-1.182, 2.259, -15.744], [-3.669, 4.555, -15.754], [-0.827, 5.415, -15.698], [-4.358, 6.336, -14.882], [1.099, 4.822, -14.807], [-2.024, 3.977, -14.574], [-5.222, 3.368, -14.642], [0.594, 1.932, -14.465], [2.219, 2.243, -13.559], [1.364, 4.897, -13.096], [-2.067, 3.406, -12.902], [-5.547, 3.874, -12.96], [2.497, 3.66, -12.598], [-3.732, 7.639, -11.674], [-0.234, 3.986, -11.614], [-3.83, 3.814, -11.443], [0.051, 1.959, -10.351], [-3.792, 5.796, -10.187], [-0.056, 5.767, -10.1], [-1.869, 1.899, -8.901], [1.926, 1.942, -8.894], [-1.943, 5.782, -8.753], [1.936, 3.848, -7.505], [-1.918, 3.812, -7.483], [-5.78, 3.889, -7.469], [-3.845, 3.844, -6.122], [3.84, 3.851, -6.117], [0.011, 3.845, -6.13], [-3.846, 5.77, -4.76], [0.0, 1.923, -4.76], [0.0, 5.77, -4.76], [-1.923, 1.923, -3.4], [-1.923, 5.77, -3.4], [1.923, 1.923, -3.4], [-1.923, 3.846, -2.04], [-5.77, 3.846, -2.04], [1.923, 3.846, -2.04], [3.846, 3.846, -0.68], [0.0, 3.846, -0.68], [-3.846, 3.846, -0.68], [0.0, 1.923, 0.68], [0.0, 5.77, 0.68], [-3.846, 5.77, 0.68], [-1.923, 5.77, 2.04], [1.923, 1.923, 2.04], [-1.923, 1.923, 2.04], [-5.77, 3.846, 3.4], [1.923, 3.846, 3.4], [-1.923, 3.846, 3.4], [0.0, 3.846, 4.76], [-3.846, 3.846, 4.76], [0.0, 0.0, 4.76], [-0.014, 5.739, 6.16], [-3.846, 5.78, 6.038], [0.004, 1.941, 6.184], [-2.016, 5.754, 7.456], [-5.665, 5.793, 7.468], [-1.95, 1.944, 7.575], [-5.571, 3.819, 8.779], [-2.428, 3.897, 8.871], [2.192, 3.843, 8.898], [-4.028, 3.58, 9.59], [0.311, 0.547, 10.147], [0.694, 2.92, 10.452], [-1.25, 4.061, 10.864], [-3.934, 3.16, 11.271], [-2.265, 2.903, 11.795], [-0.926, 5.547, 11.819], [-7.405, 3.899, 11.839], [1.206, 2.988, 12.114], [-4.366, 4.489, 12.307], [-4.711, 6.589, 13.181], [0.848, 4.753, 13.179], [-0.076, 1.538, 13.246], [-5.939, 3.478, 13.278], [-2.637, 4.053, 13.584], [-0.652, 3.639, 14.176], [2.29, 4.899, 14.655], [-3.075, 5.91, 14.518], [-5.968, 5.278, 14.445], [-4.027, 2.792, 14.452], [1.176, 3.271, 15.3], [-7.441, 3.969, 15.403], [-1.234, 5.144, 15.551], [-2.1, 2.639, 15.746], [-4.227, 4.447, 15.707], [-4.885, 6.706, 16.645], [-5.821, 3.754, 16.886], [0.566, 5.001, 16.829], [-0.239, 2.064, 16.806], [-2.674, 4.736, 16.99], [-0.952, 3.844, 17.912], [2.367, 4.361, 18.064], [-3.275, 6.369, 18.103], [-3.753, 3.047, 17.945], [-6.104, 5.638, 18.037], [0.812, 3.44, 19.219], [-7.43, 4.396, 19.266], [-1.327, 5.786, 19.134], [-2.06, 2.434, 19.179], [-4.482, 4.792, 19.119]]}, "structure_relaxed_in_r2scan": {"lattice_angstrom": [[3.846, 3.846, 0.0], [-7.693, 3.846, 0.0], [1.845, -2.102, 38.447]], "species": ["Mo", "Mo", "Mo", "Mo", "Mo", "N", "N", "N", "N", "N", "Mo", "Mo", "Mo", "Mo", "Mo", "N", "N", "N", "N", "N", "Si", "Si", "Si", "Si", "N", "Si", "Si", "Si", "Si", "Si", "Si", "Si", "Si", "Si", "Si", "Si", "Si", "Si", "Si", "Si", "Si", "Si", "Si", "Si", "Si", "Si", "Si", "Si", "Si", "Si", "Si", "Si", "Si", "Si", "Si", "Si", "Si", "Si", "Si", "Si", "Si", "Si", "Si", "Si", "Si", "Si", "Si", "Si", "Si", "Si", "Si", "Si", "Si", "N", "Si", "Si", "Si", "Si", "N", "N", "N", "N", "N", "Mo", "Mo", "Mo", "Mo", "Mo", "N", "N", "N", "N", "N", "Mo", "Mo", "Mo", "Mo", "Mo", "N", "N", "N", "N", "N", "Mo", "Mo", "Mo", "Mo", "Mo", "N", "N", "N", "N", "N"], "cartesian_positions_angstrom": [[0.994, 5.004, -18.298], [-4.363, 6.494, -18.536], [0.221, 1.88, -17.844], [-2.236, 4.311, -17.808], [-4.922, 3.492, -17.765], [-5.608, 5.265, -17.088], [-0.373, 3.719, -17.018], [2.678, 4.423, -17.025], [-3.242, 2.687, -16.815], [-2.797, 6.144, -17.014], [1.422, 3.033, -15.898], [-7.01, 4.109, -15.78], [-1.145, 2.252, -15.66], [-3.67, 4.644, -15.706], [-0.933, 5.4, -15.667], [-4.411, 6.385, -14.842], [1.038, 4.815, -14.764], [-2.039, 4.06, -14.515], [-5.234, 3.365, -14.656], [0.551, 1.931, -14.381], [2.167, 2.234, -13.522], [1.311, 4.9, -13.052], [-2.087, 3.404, -12.855], [-5.557, 3.867, -12.958], [2.456, 3.664, -12.584], [-3.751, 7.634, -11.688], [-0.256, 3.971, -11.575], [-3.863, 3.804, -11.421], [0.065, 1.942, -10.338], [-3.8, 5.8, -10.193], [-0.069, 5.755, -10.078], [-1.87, 1.892, -8.9], [1.934, 1.945, -8.885], [-1.957, 5.782, -8.743], [1.938, 3.846, -7.498], [-1.923, 3.809, -7.487], [-5.781, 3.89, -7.468], [-3.844, 3.842, -6.122], [3.842, 3.853, -6.115], [0.005, 3.843, -6.132], [-3.846, 5.77, -4.76], [0.0, 1.923, -4.76], [0.0, 5.77, -4.76], [-1.923, 1.923, -3.4], [-1.923, 5.77, -3.4], [1.923, 1.923, -3.4], [-1.923, 3.846, -2.04], [-5.77, 3.846, -2.04], [1.923, 3.846, -2.04], [3.846, 3.846, -0.68], [0.0, 3.846, -0.68], [-3.846, 3.846, -0.68], [0.0, 1.923, 0.68], [0.0, 5.77, 0.68], [-3.846, 5.77, 0.68], [-1.923, 5.77, 2.04], [1.923, 1.923, 2.04], [-1.923, 1.923, 2.04], [-5.77, 3.846, 3.4], [1.923, 3.846, 3.4], [-1.923, 3.846, 3.4], [0.0, 3.846, 4.76], [-3.846, 3.846, 4.76], [0.0, 0.0, 4.76], [-0.011, 5.742, 6.151], [-3.848, 5.779, 6.032], [0.008, 1.941, 6.178], [-2.014, 5.754, 7.441], [-5.661, 5.8, 7.46], [-1.94, 1.952, 7.56], [-5.565, 3.816, 8.756], [-2.414, 3.9, 8.852], [2.219, 3.86, 8.888], [-4.019, 3.575, 9.56], [0.349, 0.583, 10.147], [0.72, 2.964, 10.468], [-1.244, 4.081, 10.865], [-3.918, 3.16, 11.242], [-2.261, 2.918, 11.798], [-0.966, 5.579, 11.814], [-7.371, 3.913, 11.828], [1.252, 3.004, 12.134], [-4.335, 4.523, 12.27], [-4.671, 6.565, 13.145], [0.799, 4.711, 13.271], [0.001, 1.541, 13.251], [-5.894, 3.502, 13.253], [-2.67, 4.129, 13.577], [-0.719, 3.591, 14.123], [2.34, 4.924, 14.586], [-2.942, 5.941, 14.531], [-5.986, 5.323, 14.487], [-4.015, 2.83, 14.434], [1.146, 3.341, 15.34], [-7.379, 3.951, 15.326], [-1.036, 5.109, 15.57], [-2.045, 2.687, 15.696], [-4.204, 4.47, 15.715], [-4.9, 6.747, 16.609], [-5.802, 3.8, 16.879], [0.643, 5.089, 16.858], [-0.201, 2.122, 16.795], [-2.605, 4.794, 16.922], [-0.86, 3.901, 17.871], [2.414, 4.364, 18.05], [-3.275, 6.407, 18.065], [-3.798, 3.136, 17.89], [-6.02, 5.677, 18.052], [0.881, 3.457, 19.235], [-7.408, 4.388, 19.244], [-1.406, 5.896, 19.094], [-2.046, 2.481, 19.131], [-4.417, 4.882, 19.163]]}}], "notes_on_the_results": {"notes": ["the relaxation of cell 2 stopped before it had settled, so those values aren't a fully relaxed interface's", "at this strain the contact's ideal crystal is unstable, and distorts in the cell as it does in the bulk; the interface energy is rough, since a thin film needn't distort just as that bulk does, and each 0.03 eV an atom between them is worth about 0.3 J/m², or 32% of a typical 1 J/m²", "in 2 of its 3 cells the two crystals have mixed, so the interface isn't abrupt: the barrier there is that of the mixed layer found, and not of the contact's own crystal and face, and the interface energy includes the heat of that reaction, as far as this thin cell and short search let it go", "the search could add or remove atoms at the chemical potentials given, as if from a reservoir, and the interface energy includes what that gained; had the two crystals been their only source, with pure elements left over, the same cells would give 0.07 J/m², or less if those elements reacted in turn", "the learned potential has this contact's own cell up to 44% from r²SCAN's, so its choice of cells is less sure"]}, "run_times": ["structure search with the learned potential PET-MAD, 6 runs (113 to 230 atoms): 636 to 1,360 s each on 16 vCPUs (AMD EPYC).", "r²SCAN relaxation in our DFT code, 3 runs (113 to 230 atoms): 605 to 1,127 s each on 16 vCPUs (AMD EPYC, Intel Xeon).", "r²SCAN single point in our DFT code (230 atoms): 687 s on 16 vCPUs (AMD EPYC).", "r²SCAN single point in our DFT code, 2 runs (113 to 179 atoms): 84 to 118 s each on 16 vCPUs (AMD EPYC).", "r²SCAN single points of the bulk references in our DFT code (2 atoms): 6 s on 16 vCPUs (AMD EPYC).", "relaxation of the strained bulk contact with the learned potential PET-MAD, 3 runs (2 atoms): 15 to 19 s each on 4 vCPUs (Intel Xeon).", "relaxations of a shaken bulk supercell with the learned potential PET-MAD, 3 runs (40 to 88 atoms): 56 to 108 s each on 16 vCPUs (AMD EPYC, Intel Xeon).", "r²SCAN relaxation of a bulk supercell of the contact in our DFT code, 3 runs (40 to 88 atoms): 263 to 958 s each on 16 vCPUs (Intel Xeon).", "r²SCAN single point of a bulk supercell of the contact in our DFT code, 6 runs (40 to 88 atoms): 22 to 224 s each on 16 vCPUs (AMD EPYC, Intel Xeon)."]}